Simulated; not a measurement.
{"formula": "TaVB2", "space_group": "Amm2", "property": "optical response and colour of a metal", "method": {"name": "r²SCAN", "program": "dft", "known_error": "In our tests on 21 metals, its reflectance near 633 nm missed the measured one by 4 percentage points in the median, but by 19 to 28 in copper, TiN and AuAl₂, and in an earlier test by 38 in VN."}, "notes": ["The spectrum is that of independent particles, without local fields or spin–orbit coupling. The free electrons' damping isn't calculated, but taken as 0.1 eV. The transitions between bands are smeared by 0.1 eV, and their lifetimes, which would smooth peaks and dips, are left out.", "A reflectance is a flat surface's at normal incidence, and the colour is that of its mirror reflection in daylight. They and ε are means over polarisations. The film is free-standing and has that mean ε, and the sunlight is AM1.5G. The sphere is far smaller than the wavelength, and a value for a range is a mean over photon energy. The dip is the lowest clear local minimum from 390 to 750 nm, and its place is only rough.", "The lowest plasmon is taken as the first energy at which ε₁ rises through zero with an ε₂ under 2, or under 5 if that zero is sharp. The strongest peak of energy loss can lie far higher. Over 8 eV ε₁ often grazes zero, so the plasmon can be many eV wide, and another zero could have counted. Its energy hasn't been tested against measurement."], "values": {"unscreened_plasma_energy_of_free_electrons_eV": 3.98, "least_unscreened_plasma_energy_over_polarisations_eV": 3.4, "polarisation_of_plasmon_and_onset": "along c", "lowest_plasmon_eV": 23.81, "interband_onset_eV": null, "reflectance_percent": {"450 nm": 44, "550 nm": 48, "633 nm": 55, "650 nm": 56}, "permittivity_at_633_nm": {"ε1": -0.8, "ε2": 20}, "dip_in_reflectance": {"wavelength_nm": 470, "reflectance_percent": 44}, "interband_ε2": {"0.5 eV": 62, "0.75 eV": 49, "1 eV": 40, "1.25 eV": 37, "1.5 eV": 29, "2 eV": 19, "3 eV": 15, "5 eV": 11}, "plasmonic_quality_−ε1/ε2_at_633_nm": 0.04, "colour_CIELAB": {"L*": 75, "a*": 5, "b*": 5, "C*": 7}, "sunlight_absorbed_by_an_opaque_piece_percent": 43, "daylight_through_a_10_nm_film_percent": 27, "width_of_hyperbolic_range_eV": 0.0, "absorption_of_a_small_sphere_in_water_um2_per_um3": {"400 to 700 nm": 14, "700 to 1350 nm": 4.5}, "mean_interband_ε2_from_800_to_2500_nm": 42}, "structure": {"cell": {"a": 3.06, "b": 3.171, "c": 8.381}, "sites": [["Ta", "2a", 0, 0, 0], ["V", "2b", 0.5, 0, 0.2925], ["B", "2a", 0, 0, 0.7135], ["B", "2b", 0.5, 0, 0.5943]], "relaxed_in": "r²SCAN", "starting_structure": "a calculated one from the Alexandria database"}, "ground_state": {"method": "r²SCAN", "program": "dft", "energy_above_hull_meV_per_atom": 30, "magnetic_order": "none"}, "notes_on_the_results": {"notes": ["The free electrons' plasma energy is 3.98 eV (4.2 along a, 3.4 along b and 4.3 along c). The plasmon is given for light polarised along c, where the crystal conducts best. That polarisation's ε₁ first rises through zero at 0.96 eV, but with an ε₂ of 39 that is too damped to count as a plasmon. The lowest zero that is sharp, or has little loss, is the plasmon at 23.81 eV.", "Up to 8 eV, the mean ε₂ of the transitions between bands has a local peak of 63 at 0.5 eV. For light polarised along c, the ε₂ of the transitions between bands is already over 1 at 0.3 eV, the lowest energy that is looked at, so no onset is given. A clear window, in which it stays under 1 just above the plasmon, is looked for only where the plasmon lies under 5 eV.", "At 633 nm, by axis, ε is −4.3 + 15i along a, 2.5 + 25i along b and −0.62 + 22i along c.", "The absorption of a small sphere of it in water has no strong, clear peak between 0.5 and 5 eV, but rises to 44 μm² per μm³ by 5 eV. The sphere's plasmon needs ε₁ near −3.5 and a small ε₂.", "From 0.41 eV to 2.24 eV, ε₁ is negative for one polarisation and positive for another, and that is the widest of several such stretches. But to count as hyperbolic it has to be larger in size than ε₂ in both, and no such range is 0.05 eV wide. Within that stretch it comes nearest at 1.08 eV, where ε is −11 + 40i along a, 13 + 45i along b and 3.0 + 37i along c."]}, "run_times": {"this_property": ["r²SCAN single point with independent-particle optics (4 atoms, 1,408 k-points, 704-point k-mesh for the optics, 42 bands, k·p interpolation between the k-points): 50 s on 4 vCPUs (Intel Xeon)."]}}